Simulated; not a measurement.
{"formula": "HgGeSe", "space_group": "C2/m", "property": "band gap", "method": {"name": "HSE06, without phonons or spin–orbit coupling, but for the values that name the coupling", "program": "dft", "known_error": "In our tests HSE06 closed several narrow gaps, of up to 0.3 eV, and an optical one of 0.75 eV. A zero can also be false where the real crystal has a lower symmetry."}, "notes": ["The calculation keeps the crystal's symmetry, so it could miss a gap that needs orbitals or charges to order, or atoms to pair."], "caution": "The crystal's structure or ground state is in some doubt; see the notes after the results.", "values": {"band_gap_eV": 0.0, "band_gap_with_spin_orbit_eV": 0.0}, "structure": {"cell": {"a": 17.924, "b": 3.582, "c": 5.022, "beta": 87.39}, "sites": [["Hg", "4i", 0.0407, 0, 0.2373], ["Ge", "4i", 0.3288, 0, 0.6037], ["Se", "4i", 0.1851, 0, 0.7471]], "relaxed_in": "r²SCAN+rVV10", "starting_structure": "a calculated one from the Alexandria database"}, "ground_state": {"method": "r²SCAN+rVV10", "program": "dft", "energy_above_hull_meV_per_atom": 131, "band_gap_eV": 0.0, "band_gap_with_spin_orbit_eV": 0.0, "magnetic_order": "none"}, "notes_on_the_results": {"notes": ["The valence and conduction bands overlap, by at least 0.65 eV.", "When HSE06 is made self-consistent with spin–orbit coupling, any gap is still under 0.05 eV.", "The remaining notes are on the crystal's structure and ground state.", "The crystal's relaxation moved far from the starting structure.", "The crystal's strongest bonds, judged by their lengths, formed chains before its relaxation, and now form a three-dimensional network.", "Another structure of this formula, one from Alexandria in space group P2_1/m, lies 59 meV per atom below the crystal."]}, "run_times": {"this_property": ["HSE06 single point with band energies (6 atoms, 120 k-points, bands at 7 k-points): 2.5 min on 16 vCPUs (AMD EPYC).", "HSE06+SOC single point with band energies (6 atoms, 120 k-points, bands at 3 k-points): 45 min on 16 vCPUs (AMD EPYC).", "Together these used 13 vCPU-hours."]}}